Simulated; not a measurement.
{"formula": "La2Pd4GaSn3", "space_group": "P-4m2", "property": "optical response and colour of a metal", "method": {"name": "r²SCAN", "program": "dft", "known_error": "In our tests on 21 metals, its reflectance near 633 nm missed the measured one by 4 percentage points in the median, but by 19 to 28 in copper, TiN and AuAl₂, and in an earlier test by 38 in VN."}, "notes": ["The spectrum is that of independent particles, without local fields or spin–orbit coupling. The free electrons' damping isn't calculated, but taken as 0.1 eV. The transitions between bands are smeared by 0.1 eV, and their lifetimes, which would smooth peaks and dips, are left out.", "A reflectance is a flat surface's at normal incidence, and the colour is that of its mirror reflection in daylight. They and ε are means over polarisations. The film is free-standing and has that mean ε, and the sunlight is AM1.5G. The sphere is far smaller than the wavelength, and a value for a range is a mean over photon energy. The dip is the lowest clear local minimum from 390 to 750 nm, and its place is only rough.", "r²SCAN misplaces the f levels of La, so the transitions from or to them are unreliable.", "The lowest plasmon is taken as the first energy at which ε₁ rises through zero with an ε₂ under 2, or under 5 if that zero is sharp. The strongest peak of energy loss can lie far higher. Over 8 eV ε₁ often grazes zero, so the plasmon can be many eV wide, and another zero could have counted. Its energy hasn't been tested against measurement."], "structure": {"cell": {"a": 4.558, "c": 10.593}, "sites": [["La", "2g", 0, 0.5, 0.2528], ["Pd", "1a", 0, 0, 0], ["Pd", "1b", 0.5, 0.5, 0], ["Pd", "2g", 0, 0.5, 0.6223], ["Ga", "1c", 0.5, 0.5, 0.5], ["Sn", "1d", 0, 0, 0.5], ["Sn", "2g", 0, 0.5, 0.8696]], "relaxed_in": "r²SCAN", "starting_structure": "a calculated one from the Alexandria database"}, "values": {"unscreened_plasma_energy_of_free_electrons_eV": 4.33, "least_unscreened_plasma_energy_over_polarisations_eV": 3.44, "polarisation_of_plasmon_and_onset": "across c", "lowest_plasmon_eV": 12.59, "interband_onset_eV": null, "reflectance_percent": {"450 nm": 35, "550 nm": 52, "633 nm": 57, "650 nm": 58}, "permittivity_at_633_nm": {"ε1": -5.9, "ε2": 13}, "dip_in_reflectance": {"wavelength_nm": 420, "reflectance_percent": 31}, "interband_ε2": {"0.5 eV": 72, "0.75 eV": 39, "1 eV": 23, "1.25 eV": 18, "1.5 eV": 15, "2 eV": 12, "3 eV": 6.8, "5 eV": 6.8}, "plasmonic_quality_−ε1/ε2_at_633_nm": 0.45, "colour_CIELAB": {"L*": 77, "a*": -2, "b*": 18, "C*": 18}, "sunlight_absorbed_by_an_opaque_piece_percent": 40, "daylight_through_a_10_nm_film_percent": 40, "width_of_hyperbolic_range_eV": 0.0, "absorption_of_a_small_sphere_in_water_um2_per_um3": {"400 to 700 nm": 27, "700 to 1350 nm": 6.8}, "mean_interband_ε2_from_800_to_2500_nm": 30}, "ground_state": {"method": "r²SCAN", "program": "dft", "energy_above_hull_meV_per_atom": 3, "magnetic_order": "none"}, "notes_on_the_results": {"notes": ["The free electrons' plasma energy is 4.33 eV (4.7 across c and 3.4 along c). The plasmon is given for light polarised across c, where the crystal conducts best. That polarisation's ε₁ first rises through zero at 2.83 eV, but with an ε₂ of 6.1 that is too damped to count as a plasmon. The lowest zero that is sharp, or has little loss, is the plasmon at 12.59 eV.", "Up to 8 eV, the mean ε₂ of the transitions between bands has a local peak of 9.8 at 3.8 eV. For light polarised across c, the ε₂ of the transitions between bands is already over 1 at 0.3 eV, the lowest energy that is looked at, so no onset is given. A clear window, in which it stays under 1 just above the plasmon, is looked for only where the plasmon lies under 5 eV.", "At 633 nm, by axis, ε is −7.1 + 16i across c and −3.4 + 6.9i along c. Depending on the polarisation, it reflects 61% across c and 50% along c, a contrast of 11 points.", "Between 0.5 and 5 eV, a small sphere of it in water absorbs with its most prominent peak at 2.60 eV, where its cross-section for each volume is 37 μm² per μm³ and ε is −2.5 + 6.5i for the polarisation that absorbs most. By 5 eV that cross-section has risen further, to 62. The sphere's plasmon needs ε₁ near −3.5 and a small ε₂.", "From 4.95 eV to 5.64 eV, ε₁ is negative for one polarisation and positive for another, and that is the widest of several such stretches. But to count as hyperbolic it has to be larger in size than ε₂ in both, and no such range is 0.05 eV wide. Within that stretch it comes nearest at 5.40 eV, where ε is 0.77 + 6.8i across c and −1.9 + 6.8i along c."]}, "run_times": {"this_property": ["r²SCAN single point with independent-particle optics (10 atoms, 256 k-points, 128-point k-mesh for the optics, 185 bands, k·p interpolation between the k-points): 2.9 min on 4 vCPUs (AMD EPYC)."]}}